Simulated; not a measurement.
{"material": "amorphous Ge₂₁Se₇₉", "nominal_atomic_percent": {"Ge": 21.0, "Se": 79.0}, "how_its_cells_were_made": "A learned potential (a NEP) cooled 6 melts of about 100 atoms (starting temperature 1200 K) at 0.7 K/ps, under 0.3 GPa, and another, PET-MAD, annealed them. VASP, in r²SCAN+rVV10 without spin, then relaxed each glass's atoms and volume at 0 K. The melts were cooled under a load, which was chosen to bring six trial glasses near their measured densities. So fast a quench leaves more disorder than a real glass has, and the composition may really crystallise or unmix.", "cell": "Number 6 of 6. One cell's values scatter about the glass's.", "atoms_in_the_cell": {"Ge": 21, "Se": 79}, "structure": {"method": "A learned potential's quench, last relaxed in r²SCAN+rVV10 by our DFT code.", "cubic_cell_side_angstrom": 14.51, "positions_angstrom": {"Ge": [[13.29, 10.91, 1.72], [3.54, 13.17, 13.88], [13.87, 5.7, 7.54], [2.18, 7.4, 13.9], [9.54, 7.76, 9.33], [11.61, 8.55, 3.63], [10.57, 13.19, 11.73], [4.96, 5.95, 13.82], [6.66, 2.72, 13.37], [10.32, 11.84, 3.79], [4.92, 11.49, 7.61], [10.88, 10.26, 11.04], [2.96, 11.82, 9.83], [10.96, 1.98, 9.71], [6.05, 2.49, 6.09], [9.5, 2.71, 6.59], [5.69, 8.97, 5.23], [12.94, 3.4, 0.92], [9.56, 1.8, 12.92], [5.79, 6.81, 2.65], [1.99, 13.54, 6.88]], "Se": [[10.34, 5.97, 1.81], [4.87, 11.24, 13.48], [4.16, 0.62, 12.67], [3.85, 8.21, 2.43], [1.38, 12.7, 12.96], [11.5, 2.97, 5.35], [1.2, 6.51, 4.45], [7.8, 4.03, 5.56], [5.33, 1.46, 4.04], [11.75, 13.54, 4.69], [6.91, 6.23, 0.65], [9.89, 14.35, 9.76], [11.21, 3.08, 11.8], [1.65, 2.23, 14.46], [6.1, 3.16, 2.62], [7.41, 7.84, 4.02], [12.54, 11.92, 11.41], [6.82, 0.85, 7.62], [8.64, 3.15, 0.12], [0.86, 4.76, 5.99], [8.01, 12.43, 3.72], [10.46, 8.32, 1.55], [8.1, 12.78, 0.18], [4.93, 1.76, 0.17], [11.73, 5.23, 0.02], [4.21, 7.41, 6.32], [4.16, 7.84, 12.65], [10.55, 9.86, 8.75], [3.05, 5.57, 0.68], [0.53, 12.05, 5.71], [11.62, 6.34, 4.51], [10.22, 2.88, 3.31], [14.29, 13.05, 1.93], [13.69, 4.0, 9.25], [3.45, 13.82, 1.69], [4.77, 4.88, 3.63], [3.09, 10.08, 8.23], [10.75, 14.41, 13.74], [12.97, 1.9, 8.44], [4.17, 13.07, 6.01], [13.43, 11.39, 7.2], [5.7, 4.49, 12.11], [6.36, 11.28, 0.75], [13.9, 9.71, 14.24], [8.81, 6.95, 7.25], [3.07, 2.05, 8.07], [7.78, 7.84, 10.96], [11.11, 8.19, 12.24], [1.57, 13.64, 9.21], [1.58, 5.06, 11.52], [4.51, 10.18, 3.59], [11.71, 13.06, 6.97], [2.07, 8.24, 5.71], [13.8, 9.5, 3.55], [10.98, 11.46, 1.49], [0.37, 7.35, 8.97], [9.51, 3.57, 8.76], [12.19, 7.18, 6.71], [2.05, 10.81, 11.76], [7.57, 1.25, 11.75], [11.62, 1.66, 1.9], [2.34, 6.37, 9.68], [10.27, 9.87, 5.11], [1.3, 2.15, 2.25], [1.62, 9.42, 0.52], [1.58, 1.32, 6.35], [0.3, 6.63, 12.68], [6.03, 7.83, 9.39], [6.84, 10.43, 6.71], [11.32, 6.65, 10.46], [1.94, 12.31, 2.62], [8.97, 11.43, 11.85], [4.29, 3.76, 7.08], [6.75, 6.05, 8.06], [5.28, 12.45, 9.76], [8.02, 14.14, 2.12], [8.77, 0.45, 6.38], [0.07, 4.17, 2.43], [13.94, 2.2, 13.62]]}}, "density": {"method": "The volume that VASP's r²SCAN+rVV10 gave after the learned potential's quench.", "known_error": "It was about 4% under the measured density in 32 chalcogenide glasses and films.", "g_per_cm3": 4.22}, "thermal_conductivity": {"method": "Calculated by the harmonic theory of Allen and Feldman, in r²SCAN+rVV10 without spin, by our plane-wave PAW DFT code. That relaxed the cell's atoms again at its volume, to 0.003 eV/Å, and found its force constants by perturbation theory, at 300 eV and Γ. They were interpolated to 4×4×4 wavevectors, with the long-ranged forces of the Born charges. A mode's diffusivity sums its couplings to the others by the heat flux, and we gave that sum's delta function a Gaussian's standard deviation of 0.38 meV, which is four spacings of the lower half of the modes. The modes have Bose–Einstein statistics, and the structure is frozen at every temperature. Anharmonicity, the long free paths of sound waves, any electrons' heat and a film's interfaces are left out.", "known_error": "It usually reads low, and it failed its check on changes. For about 35 chalcogenide glasses and films at room temperature, it gave a median of about 0.75 of the measured value, and 0.6 to 1.15 for eight in ten. Most bulk selenides read about 0.7, as did Ge₂Sb₂Te₅, the best-measured film, while one laboratory's films and two Te-rich glasses mostly read high. It followed the changes among bulk Ge–Ga–Se glasses, but among like tellurides it did worse than assuming none. Other temperatures are unchecked, and many such glasses soften or crystallise below 600 K.", "at_300_k_w_per_m_k": 0.13, "along_x_y_and_z_at_300_k_w_per_m_k": [0.129, 0.125, 0.134], "by_temperature_w_per_m_k": {"100 K": 0.116, "150 K": 0.124, "200 K": 0.127, "250 K": 0.129, "300 K": 0.13, "400 K": 0.131, "500 K": 0.131, "600 K": 0.131}}, "dielectric_response": {"method": "Perturbation theory in r²SCAN+rVV10 by our DFT code, on one shifted k-point, with the ions' part from the harmonic modes at Γ. One soft mode can dominate that part in a cell.", "known_error": "These weren't checked against measurements, and defect levels in a quenched cell's gap can inflate them. In 99 chalcogenide cells the electronic constant was a median 6% above that of a method in VASP, and the static one 9%.", "electronic_dielectric_constant": 6.4, "static_dielectric_constant": 7.9, "mean_born_charges_e": {"Ge": 2.36, "Se": -0.63}}, "run_times": ["r²SCAN+rVV10 relaxation, perturbation theory with a field and Allen–Feldman sums in our DFT code (100 atoms): 988 s on 16 vCPUs (AMD EPYC)."]}